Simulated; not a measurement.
{"formula": "C20H15BrO3S", "space_group": "P2_1", "property": "Bader charges", "method": {"name": "r²SCAN+rVV10, with Bader's analysis of the density", "program": "our DFT code", "known_error": "In our tests on over 100 crystals, our DFT code's and VASP's mean charges of an element differed by 0.01 e in the median, and by about 0.3 e at most, in perchlorates, where our DFT code's match a calculation with all the electrons."}, "notes": ["Sites are numbered by element in the order of the structure's list, and are given only where an element's atoms differ by 0.05 e or more.", "A Bader charge is not an oxidation state: in a salt it's usually smaller, and in an alloy it also counts how the atoms share the space.", "Our own script averages the atoms' charges, and gives any maximum of the density on a bond between two like atoms of a non-metal or metalloid to those atoms.", "The remaining notes are on the crystal's structure and ground state.", "In a crystal of molecules, the gap in r²SCAN+rVV10 was typically 35 to 45% narrower than by G₀W₀ in our tests."], "values": {"mean_charges_e": {"C": 0.12, "H": 0.07, "O": -1.19, "S": 0.24, "Br": -0.04}, "charges_of_unlike_sites_e": {"C1": 1.64, "C2": -0.02, "C3": -0.06, "C4": 0.49, "C5": 0.58, "C6": 0.43, "C7": 0.0, "C8": -0.04, "C9": 0.08, "C10": 0.0, "C11": -0.04, "C12": -0.2, "C13": -0.03, "C14": -0.11, "C15": -0.22, "C16": -0.04, "C17": -0.04, "C18": 0.01, "C19": -0.01, "C20": -0.05, "H1": 0.06, "H2": 0.08, "H3": 0.07, "H4": 0.07, "H5": 0.06, "H6": 0.03, "H7": 0.1, "H8": 0.08, "H9": 0.06, "H10": 0.04, "H11": 0.09, "H12": 0.07, "H13": 0.03, "H14": 0.04, "H15": 0.09, "O1": -1.17, "O2": -1.23, "O3": -1.16}, "mean_basin_volumes_Å3": {"C": 10.0, "H": 6.4, "O": 15.7, "S": 27.9, "Br": 36.2}}, "structure": {"cell": {"a": 8.772, "b": 7.337, "c": 13.533, "beta": 108.77}, "sites": [["C", "2a", 0.0066, 0, 0.3606], ["C", "2a", 0.0303, 0.9748, 0.2573], ["C", "2a", 0.0986, 0.4709, 0.8292], ["C", "2a", 0.1108, 0.4396, 0.9401], ["C", "2a", 0.162, 0.937, 0.0698], ["C", "2a", 0.1757, 0.5326, 0.5462], ["C", "2a", 0.1867, 0.944, 0.8877], ["C", "2a", 0.177, 0.6089, 0.2672], ["C", "2a", 0.2058, 0.9522, 0.2665], ["C", "2a", 0.2405, 0.9775, 0.9952], ["C", "2a", 0.2376, 0.4366, 0.3001], ["C", "2a", 0.2451, 0.9916, 0.1688], ["C", "2a", 0.2691, 0.763, 0.3058], ["C", "2a", 0.2807, 0.0032, 0.8295], ["C", "2a", 0.3895, 0.0652, 0.0419], ["C", "2a", 0.3908, 0.4171, 0.3719], ["C", "2a", 0.4226, 0.7429, 0.3777], ["C", "2a", 0.4296, 0.0896, 0.8754], ["C", "2a", 0.4844, 0.1203, 0.9823], ["C", "2a", 0.4835, 0.5707, 0.411], ["H", "2a", 0.0573, 0.6248, 0.2118], ["H", "2a", 0.0734, 0.8746, 0.8522], ["H", "2a", 0.1019, 0.6438, 0.5027], ["H", "2a", 0.1283, 0.5702, 0.9821], ["H", "2a", 0.1492, 0.4073, 0.5004], ["H", "2a", 0.1639, 0.3177, 0.27], ["H", "2a", 0.2149, 0.4933, 0.8186], ["H", "2a", 0.2171, 0.3561, 0.9769], ["H", "2a", 0.2722, 0.0476, 0.3272], ["H", "2a", 0.3025, 0.567, 0.5664], ["H", "2a", 0.3963, 0.0561, 0.5337], ["H", "2a", 0.402, 0.6892, 0.9818], ["H", "2a", 0.4389, 0.283, 0.3982], ["H", "2a", 0.495, 0.8627, 0.4079], ["H", "2a", 0.5005, 0.133, 0.8272], ["O", "2a", 0.0197, 0.8444, 0.0417], ["O", "2a", 0.1183, 0.014, 0.4418], ["O", "2a", 0.1474, 0.5052, 0.6441], ["S", "2a", 0.4256, 0.0971, 0.1745], ["Br", "2a", 0.202, 0.9768, 0.6825]], "relaxed_in": "r²SCAN+rVV10", "starting_structure": "a measured one from the Crystallography Open Database"}, "ground_state": {"method": "r²SCAN+rVV10", "program": "our DFT code", "energy_above_hull_meV_per_atom": 237, "magnetic_order": "none"}, "run_times": {"this_property": ["Our DFT code, r²SCAN+rVV10 single point with Bader charges (80 atoms, 48 k-points): 64 s on 16 vCPUs (Intel Xeon)."]}}